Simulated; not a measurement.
{"material": "Hf0.5Zr0.5O2 with Ga on 6.25% of the cation sites and compensating vacancies on 1.56% of the O sites, as a (001) film at -3% biaxial strain", "series": ["Hf0.5Zr0.5O2 with 2 X on cation sites and 1 anion vacancy, in a cell of 32 formula units, as a (001) film at -3% strain: the element X changes", "Hf0.5Zr0.5O2 with 2 Ga on cation sites and 1 anion vacancy, in a cell of 32 formula units, as a (001) film: the strain changes", "Fluorite oxides with 2 Ga on cation sites and 1 anion vacancy, in a cell of 32 formula units, as a (001) film at -3% strain: the host changes"], "method": "Plane-wave PAW DFT in our DFT code, with static nuclei, in a neutral periodic cell of 32 formula units, Hf15Zr15Ga2O63. Structures were searched with the learned potential PET-MAD, which also proposed the steps, and relaxed on r²SCAN+rVV10's forces at the k-point (¼, ¼, ¼). Values in r²SCAN, PBEsol and LDA are each relaxed again in that functional, on its own lattice, and HSE06's are single points on the r²SCAN+rVV10 structures. Energies, gaps and charges are taken on four k-points that include Γ, after a search for lower electronic states, which also tries spin in the main method, and in the others if the gap is narrow. A gap is between the last filled and the first empty level there, a defect's included. The smooth cutoff is centred at 570 eV, or 510 eV in HSE06. The film is a bulk cell with no surfaces, whose plane is held at this strain from the same composition's stress-free polar phase (positive is tensile). It can stretch and shear out of that plane. The polar phase's long axis is a, its polar and spacer layers alternate along b, and its polar axis is c. Space groups are those of the pure oxides. The starting state was tested for a plateau by relaxing its atoms further, towards 0.001 eV/Å, and then its cell if they moved, and any fall of over 0.5 meV per formula unit was kept. The reversed states and any minimum on a route weren't tested so. The cations are in one fixed quasi-random arrangement. Coordinations are Hoppe's effective ones, with their weighted bond lengths. The dopants' and vacancies' sites aren't searched again in the reversed state, so it can differ in energy. Uniform reversal is a climbing elastic band on which the rows of anions along c are held in step, as is the ions' net shift along a and b. The atoms are otherwise free. A barrier is its top over the starting state. That top wasn't tested for a second unstable direction, so a lower way may lie beside it. The polarisation is half the charge that a reversal moves along c, by Berry phases. Those phases, and the images' and the reversed state's energies, are at (¼, ¼, ¼). The steepest slope is the field along c at which the band's own path would run downhill throughout. Nothing is relaxed in a field, so it only estimates the intrinsic coercive field. Real films switch by nuclei and moving walls, at lower fields. The free path holds no atoms, and its barrier depends on the cell's size. It was searched with PET-MAD, on which its way between the saddles rests. The other methods have only the saddle that is highest in the main one.", "known_errors": ["The checks against measurements give mean differences, for r²SCAN+rVV10 unless another method is named. Our marks were set beforehand. A value's is in brackets, and changes between compositions or stresses have to be within 50% of their size, with 80% going the right way.", "The polarisation by the tetragonal route, against spontaneous ones inferred from Y-doped HfO2 films: 12% off on 3 values (mark 20%). This met our marks.", "That polarisation, against √3 times the remanent one of (111) HfO2 films with Ce, Y or Zr: 2.1 times as large on 5 values (mark 20%); the changes are 46% off; 2 of 2 go the right way. This missed our marks. A remanent value counts only the part of a film that is polar and switches.", "The steepest slope of a uniform reversal's energy against its polarisation, on the route where it's least, against the coercive fields along c of (111) HfO2 films with Ce, Y or Zr: 7.7 times as large on 5 values (mark 50%). This missed our marks. Films switch by nuclei and moving walls.", "Barriers have no measured values. Other dopants weren't checked, nor the effects of vacancies or strain.", "VASP's r²SCAN+rVV10 differs by 4% on 22 barriers (of 74 meV per formula unit on average).", "In undoped crystals, on 24 barriers (of 106 meV per formula unit on average), the differences from the RPA are 5% for r²SCAN+rVV10, 7% for r²SCAN, 5% for PBEsol, 9% for LDA and 12% for HSE06.", "The free path is searched twice, the second time harder, and the lower sound one is kept. ", "Our DFT code warns that the Berry phases' mesh is coarse, but 2×2×4 k-points changed 15 polarisations by 0.3% at most.", "Another quasi-random arrangement of the dopants changed 48 uniform barriers by 11% on average, and 37 meV per formula unit at most."], "doubts": ["Some of these results are doubtful; see the notes after them."], "starting_state": {"r²SCAN+rVV10": {"a_b_c_A": [5.086, 4.876, 5.16], "angles_deg": [90.2, 90.4, 90.0], "volume_per_cation_site_A3": 31.99, "by_element": {"Ga": {"coordination": 5.4, "bond_A": 1.966, "bader_charge_e": 2.03}, "Hf": {"coordination": 6.8, "bond_A": 2.108, "bader_charge_e": 2.72}, "Zr": {"coordination": 6.6, "bond_A": 2.115, "bader_charge_e": 2.68}, "O": {"coordination": 3.4, "bond_A": 2.101, "bader_charge_e": -1.35}}, "mean_anion_shifts_from_fluorite_A": {"tetragonal_along_a": 0.325, "polar_along_c": 0.269, "antipolar_along_c": 0.272}, "mean_stress_in_the_plane_GPa": -14.8}, "gap_eV": {"r²SCAN+rVV10": 4.17, "HSE06": 5.3}}, "uniform_reversal": {"by the tetragonal structure": {"motion": "The threefold oxygens go back through their fluorite sites, and the same layers end polar.", "barrier_meV_per_formula_unit": {"r²SCAN+rVV10": 69.3, "r²SCAN": 67.9, "PBEsol": 62.9, "LDA": 62.0, "HSE06": 64.3}, "polarisation_uC_per_cm2": {"r²SCAN+rVV10": 55.4, "r²SCAN": 54.2, "PBEsol": 55.8, "LDA": 56.3}, "steepest_slope_as_a_field_there_and_back_MV_per_cm": {"r²SCAN+rVV10": [11.0, 10.0], "r²SCAN": [10.8, 9.2], "PBEsol": [10.3, 9.2], "LDA": [10.7, 8.3]}, "reversed_state's_energy_meV_per_formula_unit": {"r²SCAN+rVV10": 38.5, "r²SCAN": 38.0, "PBEsol": 36.2, "LDA": 40.1}, "r²SCAN+rVV10": {"band": "It began as a straight one by the undistorted tetragonal structure, since a band by way of the relaxed tetragonal minimum was higher.", "anions'_mean_travel_against_the_cations_A": 0.542, "effective_charge_of_an_anion_over_that_travel_e": -2.07, "images": {"charge_switched_uC_per_cm2": [0.0, 6.9, 14.1, 22.1, 31.7, 43.5, 58.2, 72.6, 86.8, 92.5, 99.3, 105.4, 110.8], "energy_meV_per_formula_unit": [0.0, 6.9, 22.3, 35.3, 36.6, 28.4, 32.1, 54.5, 69.5, 66.8, 56.9, 44.8, 38.5], "largest_force_left_eV_per_A": 0.03}}, "top": {"r²SCAN+rVV10": {"a_b_c_A": [5.086, 4.876, 5.157], "angles_deg": [90.0, 89.8, 90.0], "volume_per_cation_site_A3": 31.97, "by_element": {"Ga": {"coordination": 5.6, "bond_A": 2.002, "bader_charge_e": 2.04}, "Hf": {"coordination": 6.6, "bond_A": 2.104, "bader_charge_e": 2.73}, "Zr": {"coordination": 6.4, "bond_A": 2.11, "bader_charge_e": 2.68}, "O": {"coordination": 3.3, "bond_A": 2.101, "bader_charge_e": -1.35}}, "mean_anion_shifts_from_fluorite_A": {"tetragonal_along_a": 0.28, "polar_along_c": -0.148, "antipolar_along_c": -0.132}, "mean_stress_in_the_plane_GPa": -15.9}, "gap_eV": {"r²SCAN+rVV10": 4.18, "HSE06": 5.3}}}, "with the layers changing roles": {"motion": "The spacer layers turn polar as the polar ones turn into spacers. Halfway is the Pbcn structure, or the tetragonal one where the antipolar shift vanishes.", "barrier_meV_per_formula_unit": {"r²SCAN+rVV10": 57.0, "r²SCAN": 55.2, "PBEsol": 53.2, "LDA": 49.9, "HSE06": 52.0}, "polarisation_uC_per_cm2": {"r²SCAN+rVV10": 54.7, "r²SCAN": 53.3, "PBEsol": 55.2, "LDA": 55.6}, "steepest_slope_as_a_field_there_and_back_MV_per_cm": {"r²SCAN+rVV10": [9.7, 7.8], "r²SCAN": [9.4, 7.4], "PBEsol": [9.1, 7.3], "LDA": [10.0, 6.1]}, "reversed_state's_energy_meV_per_formula_unit": {"r²SCAN+rVV10": 32.3, "r²SCAN": 31.3, "PBEsol": 30.9, "LDA": 34.1}, "antipolar_shift_near_halfway_A": {"r²SCAN+rVV10": 0.03, "r²SCAN": 0.03, "PBEsol": 0.02, "LDA": 0.02}, "r²SCAN+rVV10": {"anions'_mean_travel_against_the_cations_A": 0.537, "effective_charge_of_an_anion_over_that_travel_e": -2.07, "images": {"charge_switched_uC_per_cm2": [0.0, 9.5, 19.2, 29.1, 38.0, 45.2, 49.1, 57.3, 66.7, 76.4, 85.0, 99.0, 109.3], "energy_meV_per_formula_unit": [0.0, 10.3, 28.1, 35.0, 30.5, 25.4, 23.8, 25.8, 36.9, 51.4, 57.1, 44.1, 32.3], "largest_force_left_eV_per_A": 0.03}}, "top": {"r²SCAN+rVV10": {"a_b_c_A": [5.086, 4.876, 5.158], "angles_deg": [89.8, 89.1, 90.0], "volume_per_cation_site_A3": 31.97, "by_element": {"Ga": {"coordination": 5.0, "bond_A": 1.949, "bader_charge_e": 2.02}, "Hf": {"coordination": 6.6, "bond_A": 2.102, "bader_charge_e": 2.73}, "Zr": {"coordination": 6.5, "bond_A": 2.113, "bader_charge_e": 2.68}, "O": {"coordination": 3.3, "bond_A": 2.097, "bader_charge_e": -1.35}}, "mean_anion_shifts_from_fluorite_A": {"tetragonal_along_a": 0.284, "polar_along_c": -0.138, "antipolar_along_c": 0.129}, "mean_stress_in_the_plane_GPa": -16.0}, "gap_eV": {"r²SCAN+rVV10": 4.03, "HSE06": 5.14}}}, "across the cation planes": {"motion": "The threefold oxygens go on through a plane of cations, by the Pbcm structure. That moves charge the opposite way to the other two routes.", "barrier_meV_per_formula_unit": {"r²SCAN+rVV10": 100.9, "r²SCAN": 111.2, "PBEsol": 100.7, "LDA": 100.2, "HSE06": 121.8}, "polarisation_uC_per_cm2": {"r²SCAN+rVV10": 69.1, "r²SCAN": 69.6, "PBEsol": 68.9, "LDA": 70.8}, "steepest_slope_as_a_field_there_and_back_MV_per_cm": {"r²SCAN+rVV10": [13.4, 12.0], "r²SCAN": [13.9, 12.8], "PBEsol": [13.4, 12.9], "LDA": [14.2, 13.9]}, "reversed_state's_energy_meV_per_formula_unit": {"r²SCAN+rVV10": 10.1, "r²SCAN": 9.8, "PBEsol": 8.9, "LDA": 9.9}, "r²SCAN+rVV10": {"anions'_mean_travel_against_the_cations_A": 0.723, "effective_charge_of_an_anion_over_that_travel_e": -1.94, "images": {"charge_switched_uC_per_cm2": [0.0, 7.1, 17.7, 30.9, 58.6, 65.9, 81.3, 100.9, 117.3, 130.4, 138.2], "energy_meV_per_formula_unit": [0.0, 7.5, 34.6, 62.0, 94.1, 93.4, 100.7, 82.6, 45.8, 18.1, 10.1], "largest_force_left_eV_per_A": 0.06}}, "top": {"r²SCAN+rVV10": {"a_b_c_A": [5.086, 4.876, 5.15], "angles_deg": [89.7, 89.8, 90.0], "volume_per_cation_site_A3": 31.93, "by_element": {"Ga": {"coordination": 5.1, "bond_A": 1.963, "bader_charge_e": 2.0}, "Hf": {"coordination": 6.3, "bond_A": 2.104, "bader_charge_e": 2.71}, "Zr": {"coordination": 6.2, "bond_A": 2.111, "bader_charge_e": 2.67}, "O": {"coordination": 3.1, "bond_A": 2.087, "bader_charge_e": -1.34}}, "mean_anion_shifts_from_fluorite_A": {"tetragonal_along_a": 0.377, "polar_along_c": 0.691, "antipolar_along_c": 0.685}, "mean_stress_in_the_plane_GPa": -9.1}, "gap_eV": {"r²SCAN+rVV10": 3.8, "HSE06": 4.95}}}}, "easiest_uniform_route": {"r²SCAN+rVV10": "with the layers changing roles", "r²SCAN": "with the layers changing roles", "PBEsol": "with the layers changing roles", "LDA": "with the layers changing roles", "HSE06": "with the layers changing roles"}, "lowest_free_path_found": {"search": "PET-MAD relaxed 14 paths, towards 3 reversed states. The one that was kept, by its r²SCAN+rVV10 top, began as the route across the cation planes, taken by single rows of oxygen. It has 5 high summits in PET-MAD, of which r²SCAN+rVV10 refined 1.", "barrier_meV_per_formula_unit": {"r²SCAN+rVV10": 27.4, "r²SCAN": 28.9, "PBEsol": 26.3, "LDA": 28.0, "HSE06": 31.8}, "PET-MAD": {"deepest_well_on_the_way_under_both_polar_states_meV_per_formula_unit": 44}, "r²SCAN+rVV10": {"barrier_eV_per_cell": 0.88, "barrier_over_the_lowest_uniform_one": 0.48, "rows_of_oxygen_at_the_top": {"under a fifth of the way": 0, "on their way": 1, "over four fifths of the way": 7}}, "top": {"r²SCAN+rVV10": {"a_b_c_A": [5.086, 4.876, 5.164], "angles_deg": [90.5, 90.5, 90.0], "volume_per_cation_site_A3": 32.01, "by_element": {"Ga": {"coordination": 5.1, "bond_A": 1.966, "bader_charge_e": 2.02}, "Hf": {"coordination": 6.7, "bond_A": 2.105, "bader_charge_e": 2.72}, "Zr": {"coordination": 6.6, "bond_A": 2.115, "bader_charge_e": 2.67}, "O": {"coordination": 3.3, "bond_A": 2.097, "bader_charge_e": -1.35}}, "mean_anion_shifts_from_fluorite_A": {"tetragonal_along_a": 0.298, "polar_along_c": 0.926, "antipolar_along_c": 0.916}, "mean_stress_in_the_plane_GPa": -13.6}, "gap_eV": {"r²SCAN+rVV10": 4.01, "HSE06": 5.16}}}, "changes": {"from": "Hf0.5Zr0.5O2 with Ga on 6.25% of the cation sites and compensating vacancies on 1.56% of the O sites, as a (001) film at 0% biaxial strain", "the barrier to uniform reversal by the tetragonal structure, in meV per formula unit": {"r²SCAN+rVV10": 23.9, "r²SCAN": 23.8, "PBEsol": 20.0, "LDA": 16.7, "HSE06": 23.3, "methods_agree_on_the_sign": "yes"}, "the barrier to uniform reversal with the layers changing roles, in meV per formula unit": {"r²SCAN+rVV10": 15.2, "LDA": 8.3, "HSE06": 13.6, "methods_agree_on_the_sign": "yes among these, but there is no value in r²SCAN and PBEsol", "note": "The other case's record lists a doubt on this."}, "the barrier to uniform reversal across the cation planes, in meV per formula unit": {"r²SCAN+rVV10": -42.8, "r²SCAN": -47.0, "PBEsol": -43.3, "LDA": -38.9, "HSE06": -52.3, "methods_agree_on_the_sign": "yes"}, "the barrier on the lowest free path found, in meV per formula unit": {"r²SCAN+rVV10": -1.5, "r²SCAN": 2.4, "PBEsol": -1.5, "LDA": -1.6, "HSE06": 6.6, "methods_agree_on_the_sign": "too close to tell", "note": "The two paths lead to different reversed states, by different routes, which the methods can rank differently."}, "the polarisation that reverses by the tetragonal structure, in μC/cm²": {"r²SCAN+rVV10": 10.4, "r²SCAN": 11.5, "PBEsol": 9.8, "LDA": 8.2, "methods_agree_on_the_sign": "yes"}, "the polarisation that reverses across the cation planes, in μC/cm²": {"r²SCAN+rVV10": -2.0, "r²SCAN": -2.9, "PBEsol": -1.5, "LDA": 0.4, "methods_agree_on_the_sign": "no"}}, "r²SCAN+rVV10_structure_at_the_top_with_the_layers_changing_roles": {"cell_A": [[10.172, 0.0, 0.0], [0.0, 9.752, 0.0], [0.165, 0.041, 10.314]], "fractional_positions": {"Ga": "0.9986 0.0008 0.0201; 0.2247 0.5045 0.2761", "Hf": "0.0108 0.9905 0.5300; 0.9906 0.2465 0.7831; 0.0146 0.4872 0.5254; 0.9957 0.7571 0.2681; 0.2646 0.2644 0.5251; 0.2608 0.7458 0.5150; 0.4925 0.2572 0.2815; 0.4885 0.2598 0.7865; 0.5109 0.4956 0.0328; 0.5151 0.4916 0.5299; 0.4893 0.7473 0.2753; 0.7371 0.9952 0.7768; 0.7596 0.2523 0.0313; 0.7640 0.2533 0.5291; 0.7592 0.7596 0.0312", "Zr": "0.9977 0.2470 0.2682; 0.0061 0.5020 0.0258; 0.9790 0.7502 0.7675; 0.2409 0.0052 0.2736; 0.2581 0.0175 0.7556; 0.2585 0.2705 0.0402; 0.2425 0.4985 0.7749; 0.2578 0.7509 0.0283; 0.5029 0.9946 0.0303; 0.5078 0.9932 0.5246; 0.4864 0.7541 0.7766; 0.7431 0.9972 0.2772; 0.7475 0.4965 0.2770; 0.7402 0.4913 0.7787; 0.7572 0.7533 0.5216", "O": "0.1557 0.1303 0.1405; 0.0819 0.1028 0.3753; 0.1649 0.1062 0.6074; 0.0852 0.0780 0.8690; 0.1065 0.3800 0.1521; 0.1520 0.3675 0.3991; 0.1128 0.3569 0.6548; 0.1373 0.3685 0.9020; 0.1588 0.6197 0.1392; 0.0820 0.6084 0.3754; 0.1619 0.6038 0.6212; 0.0966 0.6418 0.8879; 0.1013 0.8746 0.1130; 0.1442 0.8601 0.3910; 0.1132 0.8644 0.6627; 0.4088 0.1484 0.1295; 0.3401 0.1346 0.3843; 0.4083 0.1337 0.6423; 0.3285 0.1571 0.8798; 0.3563 0.4030 0.1640; 0.4048 0.3739 0.4137; 0.3636 0.3849 0.6551; 0.3901 0.3958 0.9047; 0.4159 0.6549 0.1122; 0.3350 0.6270 0.3680; 0.4117 0.6377 0.6255; 0.3346 0.6456 0.8732; 0.3539 0.8899 0.1471; 0.3933 0.8775 0.3953; 0.3586 0.8802 0.6382; 0.3710 0.8932 0.8932; 0.6574 0.1056 0.1255; 0.5870 0.1102 0.3782; 0.6654 0.1023 0.6232; 0.5777 0.1003 0.8722; 0.6099 0.3614 0.1516; 0.6499 0.3639 0.4019; 0.6116 0.3567 0.6524; 0.6387 0.3574 0.9040; 0.6614 0.6065 0.1244; 0.5887 0.6080 0.3776; 0.6669 0.6018 0.6236; 0.5811 0.6005 0.8694; 0.6051 0.8617 0.1484; 0.6406 0.8636 0.3978; 0.6078 0.8606 0.6488; 0.6369 0.8589 0.9001; 0.9106 0.1313 0.1188; 0.8366 0.1438 0.3752; 0.9163 0.1366 0.6300; 0.8286 0.1450 0.8720; 0.8600 0.3796 0.1499; 0.8983 0.3850 0.3998; 0.8643 0.3802 0.6535; 0.8919 0.3844 0.9020; 0.9069 0.6383 0.1287; 0.8379 0.6481 0.3686; 0.9113 0.6358 0.6227; 0.8355 0.6381 0.8801; 0.8542 0.8784 0.1568; 0.8961 0.8867 0.4002; 0.8566 0.8829 0.6492; 0.8973 0.8872 0.9048"}}, "notes_on_the_results": {"doubts": ["In PET-MAD the free path passes through a structure 44 meV per formula unit below both polar states. The barrier that is given counts from the start, and the climb out of that structure is larger."]}, "run_times": ["tighter r²SCAN+rVV10 relaxations of the phases in our DFT code, 6 runs (95 atoms): 112 to 225 s each on 8 vCPUs (Intel Xeon).", "one route's r²SCAN+rVV10 relaxations and elastic bands in our DFT code, with starts and steps from PET-MAD, 4 runs (95 atoms): 766 to 2,276 s each on 8 vCPUs (AMD EPYC, Intel Xeon).", "a search for paths with PET-MAD, and its r²SCAN+rVV10 saddles in our DFT code, 2 runs (95 atoms): 1,994 to 3,487 s each on 16 vCPUs (Intel Xeon).", "r²SCAN+rVV10 single points in our DFT code, with a search for lower electronic states and Bader charges (95 atoms): 1,445 s on 8 vCPUs (AMD EPYC).", "the phases, bands and saddle relaxed again in r²SCAN, in our DFT code, with steps from PET-MAD (95 atoms): 1,798 s on 8 vCPUs (AMD EPYC).", "tighter r²SCAN relaxations of the phases in our DFT code (95 atoms): 316 s on 8 vCPUs (AMD EPYC).", "r²SCAN single points in our DFT code, with a search for lower electronic states (95 atoms): 1,089 s on 8 vCPUs (AMD EPYC).", "the phases, bands and saddle relaxed again in PBEsol, in our DFT code, with steps from PET-MAD (95 atoms): 1,109 s on 8 vCPUs (AMD EPYC).", "tighter PBEsol relaxations of the phases in our DFT code (95 atoms): 304 s on 8 vCPUs (Intel Xeon).", "PBEsol single points in our DFT code, with a search for lower electronic states (95 atoms): 532 s on 8 vCPUs (Intel Xeon).", "the phases, bands and saddle relaxed again in LDA, in our DFT code, with steps from PET-MAD (95 atoms): 3,304 s on 8 vCPUs (Intel Xeon).", "tighter LDA relaxations of the phases in our DFT code (95 atoms): 315 s on 8 vCPUs (Intel Xeon).", "LDA single points in our DFT code, with a search for lower electronic states (95 atoms): 174 s on 8 vCPUs (AMD EPYC).", "HSE06 single points in our DFT code, with a search for lower electronic states (95 atoms): 3,090 s on 16 vCPUs (Intel Xeon).", "r²SCAN+rVV10 single points in our DFT code, with a search for lower electronic states and Berry phases (95 atoms): 1,766 s on 8 vCPUs (AMD EPYC).", "r²SCAN single points in our DFT code, with a search for lower electronic states and Berry phases (95 atoms): 1,990 s on 8 vCPUs (AMD EPYC).", "PBEsol single points in our DFT code, with a search for lower electronic states and Berry phases (95 atoms): 628 s on 8 vCPUs (Intel Xeon).", "LDA single points in our DFT code, with a search for lower electronic states and Berry phases (95 atoms): 721 s on 8 vCPUs (AMD EPYC)."]}